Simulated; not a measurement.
{"material": "amorphous SiO₂/largely crystalline HfO₂ with an oxide layer of 50% Nb and 50% Tb", "family": "dipole layers between amorphous silica and largely crystalline hafnia", "design": {"dopant": "Nb", "codopant": "Tb", "share": 50}, "added_cations_1e14_per_cm2": {"Nb": 3.63, "Tb": 3.63}, "method": "Learned potentials made this structure. NEP89 quenched the two films, and PET-MAD relaxed them, and then, with every mass set to 25 u, melted the middle of the stack at 5000 K, held it at 3200 K for 4.5 ps, cooled it to 1400 K in 9 ps and then to 100 K, and relaxed it. r²SCAN in our DFT code at 500 eV (PAW, Γ point, dipole correction) then relaxed it for up to 12 steps, towards 0.12 eV/Å. Atoms tagged 0 stayed where the potentials put them, and those tagged 2 moved as one body. The undoped stacks' and crystalline oxides' values were calculated beforehand in our DFT code, with the same PAW files. A threshold shift is the vacuum step of a blank, which is the same stack with a layer of HfO₂, less this stack's. The learned potential is poor for open 4f shells, so it melted Y in place of Tb, and only the DFT relaxation tells the two apart. There Tb is trivalent, with its 4f electrons held in the core, so their levels are left out of the gap.", "check_against_measurements": "This method missed its check: for six elements, differences between mean shifts were 0.32 V off, where 0.25 was allowed and predicting no change gives 0.44. That supports a large change's direction, and not its size. The other quantities are unchecked. No measured shift was compared for Nb. No measured shift was compared for Tb.", "limits": "There is no silicon channel, gate metal or fixed charge, and the layer was put at the interface by hand. The potentials have no explicit long-range electrostatics. PET-MAD's energies favour large dipoles more than r²SCAN's do, so it probably exaggerates differences between layers. The slab's free faces can set its gap. The melt's height is fixed by an assumed volume for each oxide, which the added thickness mostly repeats.", "note": "This is one small glass. Its step scatters from glass to glass by 0.6 to 1.2 V, depending on the layer, so only the mean of many is a prediction. A state's shares are as our DFT code divides it among the atoms, and another division would give other shares.", "caution": "Some of these results are doubtful; see the notes after them.", "zero_of_the_shifts": "The blank only adds HfO₂ to HfO₂, which should shift nothing, yet its vacuum step lies 0.26 ± 0.05 V from that of the stack with no layer, for an unknown cause. So the zero of these shifts is unsure by about that much, and those from the blank were mostly more negative than the measured ones. This layer's mean shift is negative from the blank and positive from the stack with no layer, so the calculation doesn't show which way it moves a threshold.", "threshold_shift_of_all_cells_V": {"mean": -0.138, "standard_error": 0.072, "cells": 128, "mean_from_the_stack_with_no_layer": 0.127}, "r2SCAN": {"vacuum_step_hafnia_less_silica_eV": -2.36, "slab_gap_eV": 3.511, "highest_filled_state_shares": {"Si": 0.03, "O": 0.96, "Hf": 0.0, "Tb": 0.01, "Nb": 0.0}, "lowest_empty_state_shares": {"Si": 0.0, "O": 0.36, "Hf": 0.04, "Tb": 0.03, "Nb": 0.57}, "threshold_shift_V": 0.852, "largest_force_left_eV_per_angstrom": 0.153, "dopants": {"Nb": {"effective_coordination_number": 4.59, "oxygen_bond_angstrom": 1.925, "share_of_its_oxygens_on_Si": 0.22, "share_of_its_oxygens_on_Hf": 0.61}, "Tb": {"effective_coordination_number": 4.83, "oxygen_bond_angstrom": 2.244, "share_of_its_oxygens_on_Si": 0.37, "share_of_its_oxygens_on_Hf": 0.47}}, "Si_O_Si_bridges": 43, "oxygens_on_one_Si": 10, "O_O_bonds": 0}, "structure_from_the_learned_potentials": {"cell_angstrom": [10.5, 10.5, 30.0], "elements": "Si O O O O O O Si O Si O O Si O Si Si O O O O O O O Si O Si Si Si O Si O O Si O Si O O O Si Si O O O O O O Si Si O O O O O O Si Si O O O O O Si Si O O O O Si O Si O Si O Hf Hf O Hf Hf Hf O O Hf Hf O O Hf Hf O Hf O O O O O O O Hf O Hf Hf O O O Hf O O O O O O Hf O O Hf O O O Hf O O O Hf O O O Hf O Hf O O O O O O O Hf Hf O Hf Hf O O O O O O O O Tb O Tb O O O Tb Nb Nb O Tb Nb O O O O O Nb O O", "tags": "000101010101000101100110101010011100000101101001111000110010110010111110122221212221221211212122211112212211221111111222222112211121212112212111111111111111111111111111", "positions_angstrom": [[4.192, 7.309, 6.61], [10.113, 2.678, 7.286], [5.676, 0.878, 5.488], [5.71, 3.581, 11.524], [7.445, 2.252, 6.994], [3.634, 10.378, 11.113], [2.158, 2.069, 6.765], [5.232, 10.078, 11.112], [2.629, 6.923, 6.382], [9.908, 3.169, 12.605], [1.363, 6.406, 8.711], [2.492, 6.99, 11.052], [7.486, 5.762, 8.944], [6.693, 7.176, 8.831], [5.198, 10.013, 6.307], [7.942, 0.366, 10.069], [8.448, 8.192, 6.744], [7.614, 5.165, 10.421], [6.933, 5.4, 12.973], [10.499, 6.681, 6.343], [5.989, 3.708, 5.62], [3.098, 2.827, 11.197], [1.726, 9.071, 9.676], [3.377, 1.341, 7.56], [8.212, 8.746, 16.958], [1.363, 6.176, 7.083], [9.5, 0.155, 12.882], [5.959, 2.256, 6.37], [5.661, 10.218, 12.666], [1.162, 3.162, 7.446], [6.44, 9.789, 7.328], [8.325, 3.325, 12.136], [1.384, 7.47, 9.998], [8.503, 0.235, 11.589], [8.837, 1.728, 7.591], [5.156, 6.067, 6.251], [8.263, 9.516, 9.147], [6.666, 4.734, 7.99], [5.213, 7.354, 9.448], [10.182, 7.87, 12.383], [4.788, 8.552, 5.704], [4.42, 2.798, 13.639], [4.8, 6.138, 10.42], [4.737, 2.256, 7.47], [6.31, 0.505, 10.272], [1.644, 3.34, 9.002], [6.424, 5.077, 6.396], [5.344, 9.955, 14.232], [8.948, 10.252, 14.426], [0.436, 3.447, 11.364], [0.49, 7.058, 13.482], [8.926, 6.031, 8.261], [8.643, 1.626, 9.198], [3.774, 10.405, 6.976], [4.194, 3.488, 12.207], [7.126, 4.344, 11.724], [4.245, 7.67, 8.208], [7.83, 5.786, 5.896], [5.341, 8.624, 10.436], [1.404, 4.589, 6.76], [0.032, 9.462, 12.54], [2.312, 0.011, 10.186], [8.938, 6.659, 6.75], [8.978, 0.225, 6.978], [10.106, 1.623, 13.099], [2.813, 1.052, 9.058], [10.478, 7.446, 10.828], [1.611, 2.676, 10.535], [1.2, 1.067, 10.763], [3.831, 6.405, 11.742], [0.571, 9.911, 16.761], [8.029, 9.513, 7.536], [6.026, 9.23, 18.984], [9.57, 1.534, 24.085], [4.323, 9.368, 22.984], [0.824, 7.928, 24.509], [6.071, 1.532, 24.086], [0.667, 3.308, 18.99], [9.57, 6.784, 24.084], [7.839, 1.585, 20.212], [2.572, 8.251, 22.692], [7.82, 9.37, 22.988], [2.572, 6.78, 24.081], [4.374, 4.281, 20.828], [0.818, 5.488, 24.451], [0.822, 4.117, 22.983], [9.342, 5.604, 20.419], [7.816, 5.49, 24.458], [2.584, 0.485, 20.315], [2.497, 9.576, 18.777], [7.822, 2.682, 24.511], [9.325, 4.23, 18.936], [6.072, 3.003, 22.696], [0.917, 4.401, 17.176], [7.823, 7.932, 24.512], [4.321, 7.929, 24.51], [7.82, 4.12, 22.986], [4.499, 6.812, 20.412], [7.895, 8.311, 19.124], [6.084, 0.386, 20.272], [7.849, 9.617, 20.802], [2.572, 3.0, 22.691], [4.319, 2.679, 24.51], [4.188, 8.263, 18.978], [7.817, 0.241, 24.46], [9.56, 0.281, 22.5], [6.684, 6.552, 18.391], [8.23, 1.21, 16.851], [0.824, 2.679, 24.509], [2.567, 0.276, 22.499], [2.828, 5.588, 20.477], [6.168, 4.106, 18.976], [4.208, 9.562, 20.749], [4.399, 2.889, 18.926], [3.78, 9.679, 14.652], [3.926, 8.6, 17.005], [4.672, 3.637, 16.903], [0.822, 9.367, 22.983], [9.57, 8.255, 22.696], [6.067, 0.28, 22.5], [0.818, 0.238, 24.453], [4.321, 4.118, 22.983], [2.568, 5.526, 22.498], [4.176, 6.131, 17.743], [5.97, 1.584, 18.527], [6.072, 6.781, 24.085], [6.066, 5.529, 22.498], [6.18, 5.577, 20.388], [4.346, 1.586, 20.527], [9.786, 7.222, 19.272], [4.322, 0.238, 24.455], [2.538, 5.854, 15.53], [6.072, 8.254, 22.696], [2.661, 4.279, 18.927], [9.559, 5.53, 22.499], [7.881, 2.615, 18.373], [9.675, 0.576, 20.342], [9.571, 3.005, 22.696], [2.572, 1.531, 24.083], [0.676, 8.535, 18.555], [4.321, 5.487, 24.454], [7.789, 4.396, 20.964], [0.992, 1.803, 20.48], [0.791, 4.686, 20.699], [6.178, 8.525, 14.564], [5.828, 0.639, 15.202], [4.418, 7.34, 12.891], [3.586, 4.975, 12.437], [4.077, 7.421, 15.011], [0.927, 7.167, 17.041], [0.143, 5.725, 15.05], [10.191, 4.114, 13.848], [5.847, 6.018, 15.441], [0.805, 9.654, 20.737], [5.82, 2.71, 15.202], [7.308, 6.996, 13.953], [2.236, 5.772, 17.35], [9.478, 9.738, 18.816], [2.869, 10.415, 16.664], [5.95, 5.234, 17.149], [2.853, 1.592, 18.347], [8.529, 7.716, 12.689], [7.71, 6.919, 20.642], [9.848, 1.839, 18.64], [2.179, 7.029, 19.201], [9.131, 10.18, 16.344], [8.537, 6.542, 15.146], [7.279, 3.887, 16.684]]}, "structure_after_r2SCAN": {"cell_angstrom": [10.5, 10.5, 30.0], "elements": "Si O O O O O O Si O Si O O Si O Si Si O O O O O O O Si O Si Si Si O Si O O Si O Si O O O Si Si O O O O O O Si Si O O O O O O Si Si O O O O O Si Si O O O O Si O Si O Si O Hf Hf O Hf Hf Hf O O Hf Hf O O Hf Hf O Hf O O O O O O O Hf O Hf Hf O O O Hf O O O O O O Hf O O Hf O O O Hf O O O Hf O O O Hf O Hf O O O O O O O Hf Hf O Hf Hf O O O O O O O O Tb O Tb O O O Tb Nb Nb O Tb Nb O O O O O Nb O O", "tags": "000101010101000101100110101010011100000101101001111000110010110010111110122221212221221211212122211112212211221111111222222112211121212112212111111111111111111111111111", "positions_angstrom": [[4.192, 7.309, 6.61], [10.113, 2.678, 7.286], [5.676, 0.878, 5.488], [5.64, 3.507, 11.269], [7.445, 2.252, 6.994], [3.57, 10.316, 11.06], [2.158, 2.069, 6.765], [5.172, 10.084, 11.057], [2.629, 6.923, 6.382], [9.786, 3.04, 12.482], [1.363, 6.406, 8.711], [2.508, 7.001, 11.076], [7.486, 5.762, 8.944], [6.693, 7.176, 8.831], [5.198, 10.013, 6.307], [7.875, 0.375, 10.011], [8.448, 8.192, 6.744], [7.65, 5.102, 10.379], [6.866, 5.249, 12.81], [10.499, 6.681, 6.343], [5.989, 3.708, 5.62], [3.029, 2.722, 11.191], [1.686, 9.034, 9.643], [3.377, 1.341, 7.56], [7.956, 8.688, 16.572], [1.363, 6.176, 7.083], [9.404, 0.085, 12.754], [5.959, 2.256, 6.37], [5.519, 10.294, 12.643], [1.162, 3.162, 7.446], [6.44, 9.789, 7.328], [8.22, 3.112, 11.956], [1.374, 7.442, 9.993], [8.362, 0.219, 11.536], [8.837, 1.728, 7.591], [5.156, 6.067, 6.251], [8.263, 9.516, 9.147], [6.666, 4.734, 7.99], [5.213, 7.354, 9.448], [9.95, 7.79, 12.231], [4.788, 8.552, 5.704], [4.548, 2.704, 13.473], [4.763, 6.039, 10.252], [4.737, 2.256, 7.47], [6.232, 0.495, 10.192], [1.644, 3.34, 9.002], [6.424, 5.077, 6.396], [4.908, 9.762, 14.05], [8.75, 10.205, 14.238], [0.367, 3.388, 11.31], [0.174, 6.965, 13.373], [8.926, 6.031, 8.261], [8.643, 1.626, 9.198], [3.774, 10.405, 6.976], [4.203, 3.401, 12.079], [7.071, 4.201, 11.583], [4.245, 7.67, 8.208], [7.83, 5.786, 5.896], [5.332, 8.587, 10.475], [1.404, 4.589, 6.76], [-0.116, 9.363, 12.411], [2.259, -0.022, 10.13], [8.938, 6.659, 6.75], [8.978, 0.225, 6.978], [10.086, 1.512, 12.994], [2.813, 1.052, 9.058], [10.429, 7.361, 10.733], [1.556, 2.623, 10.498], [1.122, 1.015, 10.685], [3.868, 6.28, 11.592], [0.343, 9.801, 16.396], [8.029, 9.513, 7.536], [5.809, 9.133, 18.537], [9.359, 1.414, 23.61], [4.112, 9.247, 22.51], [0.613, 7.808, 24.034], [5.86, 1.412, 23.611], [0.548, 3.082, 18.537], [9.359, 6.663, 23.609], [7.621, 1.467, 19.765], [2.361, 8.13, 22.217], [7.609, 9.25, 22.513], [2.361, 6.66, 23.606], [4.146, 4.173, 20.375], [0.607, 5.367, 23.976], [0.61, 3.996, 22.508], [9.167, 5.459, 19.931], [7.605, 5.37, 23.983], [2.337, 0.398, 19.865], [2.332, 9.551, 18.295], [7.611, 2.562, 24.037], [9.148, 4.058, 18.49], [5.861, 2.882, 22.221], [0.669, 4.253, 16.798], [7.612, 7.811, 24.037], [4.11, 7.808, 24.035], [7.609, 4.0, 22.511], [4.305, 6.704, 19.934], [7.675, 8.175, 18.688], [5.847, 0.271, 19.799], [7.631, 9.501, 20.346], [2.36, 2.88, 22.216], [4.108, 2.559, 24.035], [3.967, 8.173, 18.525], [7.606, 0.12, 23.985], [9.348, 0.161, 22.026], [6.441, 6.454, 17.965], [7.781, 1.177, 16.413], [0.613, 2.558, 24.034], [2.356, 0.156, 22.024], [2.616, 5.525, 20.022], [5.942, 4.003, 18.575], [3.983, 9.457, 20.296], [4.162, 2.83, 18.558], [3.336, 9.3, 14.111], [3.692, 8.472, 16.558], [4.497, 3.505, 16.528], [0.611, 9.246, 22.509], [9.359, 8.134, 22.222], [5.856, 0.159, 22.025], [0.607, 0.117, 23.978], [4.11, 3.997, 22.508], [2.357, 5.406, 22.024], [3.917, 6.035, 17.25], [5.704, 1.507, 18.105], [5.861, 6.66, 23.61], [5.854, 5.409, 22.023], [5.986, 5.494, 19.936], [4.107, 1.466, 20.088], [9.576, 7.106, 18.803], [4.111, 0.117, 23.981], [2.233, 5.598, 15.122], [5.861, 8.133, 22.222], [2.472, 4.238, 18.48], [9.348, 5.41, 22.024], [7.693, 2.555, 17.984], [9.432, 0.459, 19.896], [9.36, 2.884, 22.222], [2.36, 1.411, 23.608], [0.493, 8.459, 18.138], [4.11, 5.366, 23.98], [7.596, 4.272, 20.488], [0.679, 1.658, 20.128], [0.603, 4.546, 20.235], [5.89, 8.496, 14.446], [4.858, 0.383, 15.257], [4.694, 7.122, 12.69], [3.565, 4.884, 12.323], [3.777, 7.165, 14.709], [0.723, 7.063, 16.644], [-0.338, 5.654, 14.913], [9.918, 3.965, 13.753], [5.596, 5.895, 15.064], [0.592, 9.51, 20.245], [5.791, 2.312, 15.123], [6.961, 6.977, 13.612], [1.989, 5.628, 16.92], [9.242, 9.63, 18.372], [2.708, 10.317, 16.106], [5.725, 5.108, 16.717], [2.4, 1.678, 18.061], [8.276, 7.688, 12.405], [7.53, 6.791, 20.202], [9.646, 1.662, 18.114], [1.971, 7.002, 18.816], [8.906, 10.149, 16.127], [8.137, 6.58, 14.886], [7.117, 3.821, 16.314]]}, "notes_on_the_results": {"known_limit": "Where our DFT code holds a lanthanide's 4f shell in the core, it uses pslibrary's PAW files with an added f projector. That projector was set by agreement with VASP, so a repeat in VASP isn't wholly independent. "}, "run_times": ["melt and quench of 2 cells with the learned potential PET-MAD, 64 runs (168 atoms): 2,110 to 5,756 s each on 4 vCPUs (AMD EPYC, Intel Xeon).", "r²SCAN relaxation in our DFT code, 128 runs (168 atoms): 141 to 1,227 s each on 16 vCPUs (AMD EPYC, Intel Xeon).", "HSE06 single point in our DFT code, 4 runs (168 atoms): 643 to 1,823 s each on 16 vCPUs (AMD EPYC, Intel Xeon)."]}